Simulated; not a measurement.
{"formula": "Rh2AuSn4", "space_group": "R-3m", "property": "surface energy and work function", "of": {"face": "(0 1 -1 2)", "terminations": ["Rh, with Sn at 0.71 Å beneath it as cut", "Sn, with Au at 0.80 Å beneath it as cut"]}, "method": {"name": "r²SCAN on a slab", "program": "dft", "known_error": "In our r²SCAN tests, work functions were 0.2 eV too low on average and up to 0.7 (37 faces of 16 crystals), and five elements' mean surface energies within 21% of measurement; compounds' are untested."}, "notes": ["The surface stress is rough: in our test on one face of a metal, it went from 0.8 to 1.9 N/m with the mesh and the thickness.", "The cut isn't flat, but goes round some atoms.", "The cut breaks 12.1 Rh–Sn (2.67 to 2.75 Å), 9.7 Sn–Sn (3.03 to 3.35 Å), 4.9 Au–Sn (2.89 Å) and 2.4 Rh–Au (2.76 Å) bonds per nm², for the two new faces together.", "The slab's two sides differ, so its energy and stress are their means, and any pair of numbers is in the order of the terminations.", "The slab is bare and stoichiometric. A learned potential (PET-OMat) chose its cut and starting positions, from which r²SCAN relaxed it, with its middle held. A reconstruction may have been missed, and no other thickness was tried.", "The values leave out spin–orbit coupling."], "structure": {"cell": {"a": 4.251, "c": 28.135}, "sites": [["Rh", "6c", 0, 0, 0.0982], ["Au", "3a", 0, 0, 0], ["Sn", "6c", 0, 0, 0.1981], ["Sn", "6c", 0, 0, 0.3873]], "relaxed_in": "r²SCAN", "starting_structure": "a calculated one from the Alexandria database", "slab": {"atoms": 28, "thickness_A": 14.2, "surface_cell": {"a": 4.25, "b": 9.69, "gamma": 90.0}}}, "values": {"mean_surface_energy_J_per_m2": 1.09, "work_function_eV": [4.29, 4.38], "mean_tensile_surface_stress_averaged_over_directions_N_per_m": 0.7, "outer_atoms_move_out_from_slab_middle_A": [{"Rh": -0.23}, {"Sn": -0.29}]}, "ground_state": {"method": "r²SCAN", "program": "dft", "energy_above_hull_meV_per_atom": 8, "magnetic_order": "none"}, "run_times": {"this_property": ["The learned potential PET-OMat, first guess at the structure, which DFT may not use (7 atoms): 13 s on 4 vCPUs (AMD EPYC).", "The learned potential PET-OMat, screening and relaxations of candidate slabs, 3 runs (at most 112 atoms): from 26 s (1 face) to 3.1 min (13 faces) on 16 vCPUs (AMD EPYC), summing to 4.6 min.", "r²SCAN relaxation in a fixed cell, 2 runs (cell with vacuum): 24 s (14 atoms, 81 k-points, 4 steps) and 4.7 min (28 atoms, 36 k-points, 5 steps) on 4 vCPUs (AMD EPYC).", "r²SCAN relaxation in a fixed cell (28 atoms, 36 k-points, cell with vacuum, 6 steps): 91 s on 16 vCPUs (Intel Xeon).", "r²SCAN single point, 5 runs: from 17 s (14 atoms, 169 k-points, cell with vacuum) to 4.3 min (28 atoms, 78 k-points, cell with vacuum) on 4 vCPUs, summing to 12 min.", "r²SCAN single point (28 atoms, 78 k-points, cell with vacuum): 53 s on 16 vCPUs (AMD EPYC).", "Together these used 3.0 vCPU-hours.", "These runs were for 3 cuts of its faces together."]}}